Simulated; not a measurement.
{"formula": "SrSc2(SeO3)4", "space_group": "P-1", "property": "point defect", "of": {"defect": "Li on Sr's site"}, "method": {"name": "DD-RSH-CAM supercell at one k-point, with the atoms held where r²SCAN left them after a search in PBEsol, and corrected for its size", "program": "VASP 6.6.1, with our DFT code for the band gap and the permittivities, and pydefect 0.10.1 for the correction", "known_error": "Four deep acceptors' levels were 0.4 to 1.2 eV deeper than measured."}, "notes": ["Charges from +1 to −1 were calculated, in a supercell of 76 atoms whose images lie 10.6 Å apart. There, at one mean-value k-point, away from Γ, VASP relaxed ten defect structures with PBEsol, and then, with r²SCAN, the best at each charge that the defect held. A relaxation stops, often at its first step in the second functional, once it is predicted to gain under 4 meV more in the first or 8 meV in the second, and that gain is counted. One that runs out of steps may have up to 50 meV left. The size correction (after Kumagai and Oba) uses a static permittivity of 9 to 46 by axis.", "Only the nearest neighbours are listed, so longer bonds may be left out.", "In our tests on nine oxides of Zn, Cd or main-group metals, DD-RSH-CAM's gap was always wider than the measured one, by 0.7 eV on average. So this gap may be too wide, and levels may lie nearer one edge or both than is given.", "The remaining notes are on the crystal's structure and ground state.", "The gap in r²SCAN is typically 20 to 30% too narrow, by our tests."], "caution": "Some of these results are doubtful; see the notes after them.", "values": {"host_band_gap_eV": 7.43, "stable_charges": null, "transition_levels": [{"charges": "0/-1", "above_valence_band_eV": null, "below_conduction_band_eV": null}]}, "structure": {"cell": {"a": 5.323, "b": 7.026, "c": 7.769, "alpha": 85.86, "beta": 89.14, "gamma": 84.6}, "sites": [["Sr", "1a", 0, 0, 0], ["Sc", "1b", 0, 0, 0.5], ["Sc", "1e", 0.5, 0.5, 0], ["Se", "2i", 0.0111, 0.5472, 0.7337], ["Se", "2i", 0.478, 0.1924, 0.6921], ["O", "2i", 0.023, 0.7098, 0.5642], ["O", "2i", 0.1489, 0.6528, 0.8983], ["O", "2i", 0.2365, 0.9385, 0.2835], ["O", "2i", 0.2837, 0.0168, 0.6795], ["O", "2i", 0.3016, 0.4285, 0.2198], ["O", "2i", 0.4161, 0.2388, 0.9029]], "relaxed_in": "r²SCAN", "starting_structure": "a guess, made by putting other elements into another crystal's structure, and relaxing or resizing it with learned potentials"}, "ground_state": {"method": "r²SCAN", "program": "our DFT code", "energy_above_hull_meV_per_atom": 2, "magnetic_order": "none"}, "notes_on_the_results": {"notes": ["VASP then ran DD-RSH-CAM on three of the defect's structures and on the perfect cell, with the atoms held. Those are the states that were stable in r²SCAN or might become so, and the hybrid hasn't tested any other charge. The valence-band top is the perfect cell's highest level, moved by r²SCAN's step from its k-point to the true top, and the gap of 7.4 eV is DD-RSH-CAM's by our DFT code. DD-RSH-CAM's share of exact exchange falls from 100% at short range to 30% at long range, which is the inverse of the crystal's electronic permittivity, and is half way between at 0.4 Å.", "The study in r²SCAN has these doubts. A hole traps itself beside it by 0.90 eV, and in the perfect crystal by 0.83 eV, so the defect hardly binds it, and the energy and levels at a charge of 0 aren't counted. The hybrid ran only on its structures, so a level beside a charge of 0 isn't settled here either.", "As the Fermi level rises through the gap, the defect's charge seems to go from 0 to −1. (0/−1) isn't settled, and came out 1.37 eV above the valence-band top and 6.06 eV below the conduction-band bottom. No positive state was found to be stable in the gap (but no starting structure put a second hole into the first one's distortion).", "Counting from the valence-band top, the study from r²SCAN's energies, in HSE06's gap of 5.6 eV, has (0/−1) at 0.90 eV. That puts (0/−1) 4.73 eV below HSE06's conduction-band bottom. That study's energy at a charge of 0 isn't plain r²SCAN's, whose self-interaction tends to spread a carrier. The trapped hole's energy is taken from its orbital, as calculated in the same structure without that carrier. Not all of that study's levels are settled.", "At a charge of −1, it has 5 O at 2.01 to 2.63 Å, where Sr had 8 O at 2.54 to 2.96 Å (of which 4 O are now 3.18 to 4.47 Å away), and lies 1.5 Å off the site. At a charge of 0, with one unpaired electron and 76% of the atoms' spin on one O, it has 5 O at 2.00 to 2.66 Å, where Sr had 8 O at 2.54 to 2.96 Å (of which 4 O are now 3.17 to 4.48 Å away), and lies 1.5 Å off the site.", "At a charge of 0, DD-RSH-CAM leaves a force of 1.7 eV/Å, net of any in the perfect cell, on an atom, so that state might gain up to some tenths of an eV by relaxing. With self-interaction taken out, the study in r²SCAN traps a hole 0.90 eV from the valence-band top, at a charge of 0. Methods can differ by half an eV or more on such a carrier, even on one structure."]}, "run_times": {"this_property": ["Our DFT code, r²SCAN DFPT permittivity and Born charges with their ground state (19 atoms, 36 k-points, further k-points of its own for the field's response): 28 s on 16 vCPUs (Intel Xeon).", "Our DFT code, RPA@r²SCAN dielectric matrix at one q-point with its ground state (19 atoms, 2 k-points, 1,203 empty bands, 150 eV screening cutoff): 18 s on 16 vCPUs (AMD EPYC).", "Our DFT code, DD-RSH-CAM single point (19 atoms, 24 k-points): 72 s on 16 vCPUs (AMD EPYC).", "Our DFT code, DD-RSH-CAM's screened stand-in single point with band energies (19 atoms, 24 k-points, bands at 4 k-points): 2.2 min on 16 vCPUs (AMD EPYC).", "Our DFT code, r²SCAN single point (19 atoms, 36 k-points): 10 s on 4 vCPUs (Intel Xeon).", "Our DFT code, HSE06 single point with band energies (19 atoms, 24 k-points, bands at 4 k-points): 1.9 min on 16 vCPUs (AMD EPYC).", "Our DFT code, r²SCAN single point with band energies (19 atoms, 64 k-points, bands at 4 k-points): 9 s on 16 vCPUs (AMD EPYC).", "Our DFT code, r²SCAN DFPT Γ-point phonons, permittivity and Born charges with their ground state (19 atoms, 36 k-points, further k-points of its own for the field's response): 46 s on 16 vCPUs (AMD EPYC).", "pydefect, finite-size charge corrections, 26 runs: 2 to 6 s each on 4 vCPUs (AMD EPYC), summing to 1.9 min.", "Its runs, timed or not, include those on the perfect crystal, and the semilocal search for the defect's structures."]}}